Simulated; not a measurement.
{"material": "amorphous SiO₂/largely crystalline HfO₂ with an oxide layer of 75% P and 25% Pr", "family": "dipole layers between amorphous silica and largely crystalline hafnia", "design": {"dopant": "P", "codopant": "Pr", "share": 25}, "added_cations_1e14_per_cm2": {"P": 5.44, "Pr": 1.81}, "method": "Learned potentials made this structure. NEP89 quenched the two films, and PET-MAD relaxed them, and then, with every mass set to 25 u, melted the middle of the stack at 5000 K, held it at 3200 K for 4.5 ps, cooled it to 1400 K in 9 ps and then to 100 K, and relaxed it. r²SCAN in our DFT code at 500 eV (PAW, Γ point, dipole correction) then relaxed it for up to 12 steps, towards 0.12 eV/Å. Atoms tagged 0 stayed where the potentials put them, and those tagged 2 moved as one body. The undoped stacks' and crystalline oxides' values were calculated beforehand in our DFT code, with the same PAW files. A threshold shift is the vacuum step of a blank, which is the same stack with a layer of HfO₂, less this stack's. The learned potential is poor for open 4f shells, so it melted La in place of Pr, and only the DFT relaxation tells the two apart. There Pr is trivalent, with its 4f electrons held in the core, so their levels are left out of the gap. In trials with P alone, no chain of bonds joined the silica to the hafnia in 3 of 16 cells. The shift of such a cell is that of two separate faces with the oxide between them, and not of a bonded gate stack.", "check_against_measurements": "This method missed its check: for six elements, differences between mean shifts were 0.32 V off, where 0.25 was allowed and predicting no change gives 0.44. That supports a large change's direction, and not its size. The other quantities are unchecked. No measured shift was compared for P. No measured shift was compared for Pr.", "limits": "There is no silicon channel, gate metal or fixed charge, and the layer was put at the interface by hand. The potentials have no explicit long-range electrostatics. PET-MAD's energies favour large dipoles more than r²SCAN's do, so it probably exaggerates differences between layers. The slab's free faces can set its gap. The melt's height is fixed by an assumed volume for each oxide, which the added thickness mostly repeats.", "note": "This is one small glass. Its step scatters from glass to glass by 0.6 to 1.2 V, depending on the layer, so only the mean of many is a prediction. A state's shares are as our DFT code divides it among the atoms, and another division would give other shares.", "caution": "Some of these results are doubtful; see the notes after them.", "zero_of_the_shifts": "The blank only adds HfO₂ to HfO₂, which should shift nothing, yet its vacuum step lies 0.26 ± 0.05 V from that of the stack with no layer, for an unknown cause. So the zero of these shifts is unsure by about that much, and those from the blank were mostly more negative than the measured ones.", "threshold_shift_of_all_cells_V": {"mean": -0.481, "standard_error": 0.098, "cells": 127, "mean_from_the_stack_with_no_layer": -0.208}, "r2SCAN": {"vacuum_step_hafnia_less_silica_eV": -1.236, "slab_gap_eV": 3.854, "highest_filled_state_shares": {"O": 0.96, "Si": 0.0, "Hf": 0.01, "P": 0.02, "Pr": 0.0}, "lowest_empty_state_shares": {"O": 0.4, "Si": 0.0, "Hf": 0.6, "P": 0.0, "Pr": 0.0}, "threshold_shift_V": -0.605, "largest_force_left_eV_per_angstrom": 0.168, "dopants": {"P": {"effective_coordination_number": 3.92, "oxygen_bond_angstrom": 1.54, "share_of_its_oxygens_on_Si": 0.04, "share_of_its_oxygens_on_Hf": 0.74}, "Pr": {"effective_coordination_number": 5.82, "oxygen_bond_angstrom": 2.412, "share_of_its_oxygens_on_Si": 0.38, "share_of_its_oxygens_on_Hf": 0.46}}, "Si_O_Si_bridges": 46, "oxygens_on_one_Si": 4, "O_O_bonds": 0}, "structure_from_the_learned_potentials": {"cell_angstrom": [10.5, 10.5, 30.0], "elements": "O Si O Si O O Si Si O Si O Si O O O O Si O O O O Si Si O O O Si O O O O O Si O O O O Si O O O O Si O O Si Si Si O O O Si O O Si O O O O O O Si Si O O O O O Si Si Si Si O Hf O O Hf O O O Hf Hf O O O Hf O Hf O Hf O O Hf O O O O Hf O O O O O Hf Hf O O Hf Hf O O Hf Hf O Hf O O Hf O O O O O O O O Hf O Hf O Hf O O O O O O Hf O O O Hf Hf Hf O O P P P O P O O O O O P O Pr Pr O O O O O O O O P O", "tags": "00111000011111000101011110011001010101110110101111110011011000000000001111222222211212111121222212111111212122222222212111122221112212121111211111111111111111111111111111", "positions_angstrom": [[10.264, 2.8, 5.326], [2.263, 7.018, 6.871], [4.482, 4.976, 12.897], [8.091, 0.072, 11.572], [4.062, 8.153, 10.394], [3.798, 2.827, 8.116], [10.419, 5.594, 7.366], [8.931, 3.667, 5.835], [3.517, 6.931, 5.868], [6.766, 8.077, 13.124], [5.739, 1.922, 9.593], [4.291, 2.673, 9.654], [7.924, 4.311, 11.552], [3.175, 9.728, 12.479], [2.628, 7.058, 8.451], [5.298, 7.05, 7.692], [6.586, 6.3, 8.284], [9.564, 0.066, 12.316], [7.691, 7.498, 8.349], [8.957, 6.5, 10.449], [1.378, 5.684, 6.688], [0.231, 1.145, 11.928], [4.38, 9.12, 11.663], [8.89, 2.574, 9.735], [0.661, 0.505, 10.517], [4.754, 1.205, 6.174], [3.985, 2.627, 6.511], [7.63, 10.476, 10.027], [1.595, 1.331, 12.779], [5.816, 10.239, 8.145], [1.142, 0.468, 5.957], [5.292, 10.238, 10.906], [9.658, 3.0, 8.396], [5.219, 8.237, 12.776], [2.437, 2.69, 5.963], [2.395, 3.711, 12.04], [10.167, 6.987, 8.143], [7.622, 5.834, 11.077], [4.375, 4.125, 10.359], [7.409, 9.49, 12.557], [7.506, 3.908, 5.049], [1.468, 8.346, 10.44], [6.076, 0.33, 9.629], [3.308, 9.922, 7.267], [10.031, 2.613, 11.981], [5.055, 7.336, 6.104], [0.59, 9.546, 9.82], [9.079, 7.515, 9.194], [6.522, 5.819, 9.86], [7.649, 1.64, 11.908], [9.575, 8.939, 9.772], [3.525, 4.807, 11.598], [1.452, 8.335, 6.363], [1.031, 9.946, 8.363], [2.707, 7.374, 10.036], [3.295, 1.775, 10.602], [5.306, 8.948, 5.881], [2.711, 6.063, 10.986], [7.288, 6.736, 12.391], [5.923, 6.235, 5.239], [10.247, 4.506, 8.549], [1.723, 9.815, 6.941], [6.281, 4.722, 5.81], [6.855, 5.044, 7.299], [4.933, 3.802, 5.882], [8.547, 2.899, 7.218], [9.44, 5.187, 6.145], [0.447, 2.175, 7.811], [0.943, 2.064, 6.242], [4.836, 10.209, 6.839], [2.889, 2.166, 12.143], [8.573, 2.872, 11.299], [5.591, 2.802, 18.637], [0.612, 9.503, 19.393], [0.596, 6.464, 24.888], [0.591, 8.905, 24.949], [9.346, 2.517, 24.526], [2.342, 6.513, 22.929], [4.092, 6.462, 24.886], [2.343, 1.265, 22.945], [2.342, 7.759, 24.518], [4.863, 3.586, 14.331], [7.625, 5.482, 21.328], [9.342, 9.238, 23.136], [7.207, 9.112, 17.096], [5.845, 2.517, 24.527], [4.213, 0.226, 21.33], [5.765, 1.451, 20.641], [2.143, 0.272, 19.221], [2.52, 6.912, 20.884], [5.84, 6.517, 22.928], [1.101, 2.797, 21.064], [0.595, 5.1, 23.411], [2.343, 3.983, 23.13], [7.594, 8.905, 24.951], [0.594, 3.662, 24.946], [7.641, 0.182, 21.22], [9.343, 7.761, 24.519], [6.617, 1.51, 16.763], [4.101, 7.847, 21.365], [0.715, 7.89, 20.807], [7.388, 6.584, 16.693], [4.036, 2.644, 20.508], [9.259, 6.958, 20.742], [4.093, 10.352, 23.427], [0.536, 0.192, 21.264], [9.346, 6.513, 22.932], [7.798, 4.414, 19.498], [7.594, 10.353, 23.429], [5.845, 3.988, 23.132], [7.595, 1.22, 24.904], [2.344, 2.515, 24.527], [0.593, 10.352, 23.428], [9.347, 3.983, 23.128], [7.597, 5.099, 23.408], [0.597, 1.218, 24.904], [4.091, 8.904, 24.947], [9.349, 1.585, 20.844], [4.095, 1.218, 24.903], [9.106, 5.818, 19.212], [3.936, 5.334, 21.019], [1.814, 4.726, 19.513], [7.553, 2.645, 20.624], [5.844, 9.242, 23.14], [7.597, 3.662, 24.942], [5.844, 1.269, 22.945], [5.843, 7.76, 24.518], [9.343, 0.132, 15.682], [7.734, 9.553, 19.461], [0.427, 9.473, 17.362], [4.093, 5.099, 23.41], [2.342, 9.238, 23.136], [7.382, 8.007, 20.744], [9.344, 1.264, 22.946], [9.334, 8.394, 19.254], [7.592, 6.465, 24.882], [3.237, 3.166, 15.47], [5.312, 10.25, 17.057], [9.35, 0.394, 19.277], [6.016, 0.164, 19.073], [4.093, 3.66, 24.943], [4.051, 4.273, 19.149], [2.542, 1.244, 20.82], [5.744, 6.76, 20.81], [7.738, 3.561, 17.629], [7.179, 8.166, 14.706], [2.794, 2.26, 16.64], [0.684, 4.072, 20.298], [10.264, 9.472, 15.99], [9.869, 3.457, 19.707], [7.737, 7.906, 16.195], [4.067, 2.002, 13.226], [2.639, 7.938, 19.026], [1.576, 1.508, 16.19], [5.388, 10.26, 15.112], [3.873, 1.105, 16.83], [6.385, 2.947, 17.285], [5.548, 3.823, 16.375], [2.844, 10.39, 14.606], [7.385, 0.867, 14.564], [5.914, 5.208, 19.428], [0.817, 9.232, 14.926], [3.803, 6.067, 17.956], [5.228, 7.834, 19.03], [9.295, 8.143, 16.012], [4.047, 8.555, 17.022], [2.837, 3.08, 17.923], [0.33, 5.227, 21.292], [3.938, 7.576, 18.22], [6.609, 2.847, 14.142]]}, "structure_after_r2SCAN": {"cell_angstrom": [10.5, 10.5, 30.0], "elements": "O Si O Si O O Si Si O Si O Si O O O O Si O O O O Si Si O O O Si O O O O O Si O O O O Si O O O O Si O O Si Si Si O O O Si O O Si O O O O O O Si Si O O O O O Si Si Si Si O Hf O O Hf O O O Hf Hf O O O Hf O Hf O Hf O O Hf O O O O Hf O O O O O Hf Hf O O Hf Hf O O Hf Hf O Hf O O Hf O O O O O O O O Hf O Hf O Hf O O O O O O Hf O O O Hf Hf Hf O O P P P O P O O O O O P O Pr Pr O O O O O O O O P O", "tags": "00111000011111000101011110011001010101110110101111110011011000000000001111222222211212111121222212111111212122222222212111122221112212121111211111111111111111111111111111", "positions_angstrom": [[10.264, 2.8, 5.326], [2.263, 7.018, 6.871], [4.34, 5.163, 12.774], [8.044, 0.085, 11.605], [3.98, 8.108, 10.417], [3.798, 2.827, 8.116], [10.419, 5.594, 7.366], [8.931, 3.667, 5.835], [3.517, 6.931, 5.868], [6.659, 8.112, 13.108], [5.714, 1.923, 9.622], [4.264, 2.67, 9.652], [7.913, 4.341, 11.549], [3.052, 9.736, 12.432], [2.628, 7.058, 8.451], [5.298, 7.05, 7.692], [6.586, 6.3, 8.284], [9.538, 0.044, 12.244], [7.691, 7.498, 8.349], [8.94, 6.527, 10.453], [1.378, 5.684, 6.688], [0.179, 1.153, 11.894], [4.271, 9.125, 11.651], [8.867, 2.583, 9.732], [0.628, 0.547, 10.475], [4.754, 1.205, 6.174], [3.985, 2.627, 6.511], [7.567, 10.47, 10.071], [1.54, 1.337, 12.746], [5.816, 10.239, 8.145], [1.142, 0.468, 5.957], [5.198, 10.224, 10.883], [9.658, 3.0, 8.396], [5.127, 8.257, 12.742], [2.437, 2.69, 5.963], [2.342, 3.691, 12.008], [10.167, 6.987, 8.143], [7.601, 5.864, 11.08], [4.307, 4.136, 10.326], [7.32, 9.551, 12.62], [7.506, 3.908, 5.049], [1.392, 8.361, 10.435], [6.026, 0.324, 9.642], [3.308, 9.922, 7.267], [9.988, 2.619, 11.976], [5.055, 7.336, 6.104], [0.543, 9.575, 9.808], [9.076, 7.525, 9.187], [6.51, 5.824, 9.856], [7.607, 1.665, 11.933], [9.534, 8.973, 9.722], [3.398, 4.832, 11.507], [1.452, 8.335, 6.363], [1.031, 9.946, 8.363], [2.613, 7.377, 10.026], [3.246, 1.765, 10.562], [5.306, 8.948, 5.881], [2.513, 6.023, 10.89], [7.24, 6.795, 12.371], [5.923, 6.235, 5.239], [10.247, 4.506, 8.549], [1.723, 9.815, 6.941], [6.281, 4.722, 5.81], [6.855, 5.044, 7.299], [4.933, 3.802, 5.882], [8.547, 2.899, 7.218], [9.44, 5.187, 6.145], [0.447, 2.175, 7.811], [0.943, 2.064, 6.242], [4.836, 10.209, 6.839], [2.844, 2.146, 12.103], [8.538, 2.893, 11.297], [5.188, 3.151, 18.423], [0.19, 10.06, 19.106], [0.173, 7.067, 24.506], [0.168, 9.508, 24.568], [8.922, 3.12, 24.145], [1.919, 7.116, 22.548], [3.668, 7.066, 24.505], [1.92, 1.868, 22.564], [1.919, 8.362, 24.137], [4.626, 3.762, 14.181], [7.193, 6.066, 20.922], [8.919, 9.841, 22.754], [6.875, 9.392, 16.97], [5.422, 3.12, 24.145], [3.781, 0.8, 20.978], [5.362, 1.989, 20.308], [1.83, 0.656, 18.934], [2.056, 7.436, 20.497], [5.416, 7.12, 22.547], [0.621, 3.336, 20.708], [0.172, 5.703, 23.029], [1.92, 4.586, 22.748], [7.17, 9.509, 24.57], [0.17, 4.265, 24.564], [7.251, 0.784, 20.874], [8.92, 8.364, 24.138], [6.177, 1.755, 16.584], [3.657, 8.421, 20.846], [0.293, 8.468, 20.519], [7.076, 6.84, 16.847], [3.606, 3.218, 20.238], [8.82, 7.518, 20.393], [3.67, 10.955, 23.046], [0.126, 0.782, 20.909], [8.922, 7.116, 22.551], [7.394, 5.013, 19.067], [7.171, 10.956, 23.048], [5.421, 4.591, 22.75], [7.171, 1.823, 24.522], [1.92, 3.118, 24.146], [0.17, 10.955, 23.046], [8.924, 4.586, 22.746], [7.173, 5.703, 23.027], [0.173, 1.821, 24.522], [3.668, 9.507, 24.566], [8.941, 2.209, 20.476], [3.671, 1.821, 24.521], [8.774, 6.366, 18.885], [3.5, 5.899, 20.625], [1.41, 5.164, 19.085], [7.154, 3.253, 20.273], [5.421, 9.845, 22.758], [7.174, 4.265, 24.56], [5.42, 1.872, 22.564], [5.419, 8.363, 24.137], [8.914, 0.25, 15.327], [7.379, 10.15, 19.129], [0.06, 9.911, 17.089], [3.67, 5.702, 23.029], [1.919, 9.841, 22.755], [6.886, 8.561, 20.305], [8.921, 1.867, 22.565], [8.936, 8.948, 18.963], [7.168, 7.068, 24.5], [2.928, 3.302, 15.223], [4.852, 10.343, 16.967], [8.977, 0.984, 18.928], [5.57, 0.562, 18.841], [3.669, 4.264, 24.562], [3.624, 4.692, 18.768], [2.121, 1.803, 20.452], [5.271, 7.314, 20.376], [7.355, 3.82, 17.386], [6.891, 8.154, 14.719], [2.432, 2.434, 16.391], [0.266, 4.612, 19.906], [9.889, 9.677, 15.747], [9.446, 4.034, 19.312], [7.436, 8.102, 16.211], [4.043, 2.019, 13.163], [2.056, 8.22, 18.557], [1.21, 1.7, 15.937], [5.045, 10.328, 15.042], [3.48, 1.259, 16.639], [6.002, 3.201, 17.074], [5.149, 4.12, 16.211], [2.547, 10.39, 14.564], [6.911, 1.033, 14.419], [5.452, 5.705, 19.037], [0.436, 9.33, 14.716], [3.324, 6.407, 17.474], [4.618, 8.388, 18.394], [8.981, 8.331, 16.005], [3.3, 8.848, 16.459], [2.459, 3.298, 17.663], [-0.017, 5.8, 20.89], [3.308, 7.911, 17.69], [6.406, 3.141, 14.057]]}, "notes_on_the_results": {"known_limit": "Where our DFT code holds a lanthanide's 4f shell in the core, it uses pslibrary's PAW files with an added f projector. That projector was set by agreement with VASP, so a repeat in VASP isn't wholly independent. "}, "run_times": ["melt and quench of 2 cells with the learned potential PET-MAD, 64 runs (170 atoms): 2,153 to 7,219 s each on 4 vCPUs (AMD EPYC, Intel Xeon).", "r²SCAN relaxation in our DFT code, 128 runs (170 atoms): 154 to 1,458 s each on 16 vCPUs (AMD EPYC, Intel Xeon).", "HSE06 single point in our DFT code, 4 runs (170 atoms): 589 to 889 s each on 16 vCPUs (AMD EPYC, Intel Xeon)."]}